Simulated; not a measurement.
{"formula": "NaHgMnCl6", "space_group": "C2/c", "property": "effective masses", "method": {"name": "r²SCAN+U+rVV10 without spin–orbit coupling or phonons, as the bare bands' conductivity masses, averaged over each edge's carriers at 300 K", "program": "The DFT code and BoltzTraP2 26.3.1"}, "notes": ["A carrier's mass is the harmonic mean over directions.", "The distance to the next band is the least at one k-point, among the states within 0.1 eV of the edge.", "The masses are averaged over magnetic domains.", "Spin–orbit coupling on its heavy atoms can change the masses markedly.", "The moments are held in their order, which a real crystal may have lost at 300 K. Another order, even of nearly the same energy, can halve or double a heavy mass.", "Values are capped at 50 mₑ. A heavier mass is only rough, and the interpolation's noise can make it far too light.", "These masses can depend strongly on the U, and with the same U two codes differed by a quarter in one of our tests. Real carriers in such a crystal may hop as small polarons, which are left out.", "The remaining notes are on the crystal's structure and ground state.", "In our tests on five chlorides and bromides, the gap in r²SCAN with a U was up to 1.5 eV too narrow.", "r²SCAN+U+rVV10 can choose the wrong magnetic order, or give one to a crystal that really has none."], "caution": "Some of these results are doubtful; see the notes after them.", "structure": {"cell": {"a": 6.882, "b": 10.79, "c": 11.821, "beta": 93.94}, "sites": [["Na", "4a", 0, 0, 0], ["Hg", "4e", 0, 0.311, 0.25], ["Mn", "4e", 0, 0.6636, 0.25], ["Cl", "8f", 0.1365, 0.4907, 0.8685], ["Cl", "8f", 0.1521, 0.1889, 0.8657], ["Cl", "8f", 0.2004, 0.1615, 0.3742]], "relaxed_in": "r²SCAN+U+rVV10 (U = 1.7 eV on Mn)", "starting_structure": "a calculated one from the Alexandria database"}, "values": {"electron_mass_mₑ": 36, "electron_masses_by_direction_mₑ": {"at 3° from [101]": 17, "along b": "over 50", "at 26° from [10−1]": "over 50"}, "electron_density_of_states_mass_mₑ": 15, "effective_density_of_conduction_states_at_300_K_per_cm3": 1.5e+21, "distance_to_the_next_conduction_band_of_its_spin_eV": 0.0, "hole_mass_mₑ": 18, "hole_masses_by_direction_mₑ": {"at 5° from [101]": 14, "along b": 21, "at 22° from a": 23}, "hole_density_of_states_mass_mₑ": 13, "effective_density_of_valence_states_at_300_K_per_cm3": 1.2e+21, "distance_to_the_next_valence_band_of_its_spin_eV": 0.0}, "ground_state": {"method": "r²SCAN+U+rVV10", "program": "dft", "energy_above_hull_meV_per_atom": 25, "magnetic_order": "antiferromagnetic"}, "notes_on_the_results": {"notes": ["Electrons: 17.4 mₑ at 3° from [101], 51 along b and 160 at 26° from [10−1], with a harmonic mean of 35.9. Their density-of-states mass, with all bands and valleys, is 15.3 mₑ. At the edge's own wavevector, the next band of its spin lies 0.03 eV higher. Among the states within 0.1 eV of the edge, that vertical distance falls to zero.", "HSE06 puts a band edge in another valley, so the masses may differ from these.", "The gap of these bands, 1.02 eV, is well under HSE06's, 2.02, but HSE06 can overstate the gaps of such compounds, so either may be the nearer.", "The magnetic cell is twice as large as the crystal's primitive cell. That folds the bands, so the next band can be the same one, brought from another wavevector.", "The remaining notes are on the crystal's structure and ground state.", "The crystal's relaxation began in space group P-31c with 18 atoms in the primitive cell, and didn't keep that symmetry."], "on_the_method": {"known_error": "We have no test on magnets or on bands as narrow as its electrons' and holes', whose masses depend strongly on the functional and the U, and whose real carriers often hop as small polarons."}}, "run_times": {"this_property": ["r²SCAN+U+rVV10 single point with band energies, 9 runs (36 atoms, 54 k-points, spin-polarised): from 57 s (bands at 7 k-points) to 8.2 min (bands at 160 k-points) on 16 vCPUs (Intel Xeon), summing to 39 min.", "BoltzTraP2, band interpolation and Boltzmann transport (36 atoms, 26 bands, 289 irreducible k-points): 6 s on 4 vCPUs (Intel Xeon).", "Together these used 10 vCPU-hours."]}}